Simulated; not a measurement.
{"formula": "Sc6AsTe3Se2", "space_group": "C2/m", "property": "Bader charges", "method": {"name": "r²SCAN, with Bader's analysis of the density", "program": "our DFT code", "known_error": "In our tests on over 100 crystals, our DFT code's and VASP's mean charges of an element differed by 0.01 e in the median, and by about 0.3 e at most, in perchlorates, where our DFT code's match a calculation with all the electrons."}, "notes": ["A Bader charge is not an oxidation state: in a salt it's usually smaller, and in an alloy it also counts how the atoms share the space.", "Our own script averages the atoms' charges, and gives any maximum of the density on a bond between two like atoms of a non-metal or metalloid to those atoms.", "Electrons between the atoms, as in an electride, count as an atom's unless the density has a maximum there.", "The values leave out spin–orbit coupling."], "structure": {"cell": {"a": 6.911, "b": 11.98, "c": 7.028, "beta": 109.08}, "sites": [["Sc", "4i", 0.2524, 0, 0.7864], ["Sc", "8j", 0.2323, 0.1619, 0.2121], ["As", "2a", 0, 0, 0], ["Te", "2d", 0, 0.5, 0.5], ["Te", "4h", 0, 0.169, 0.5], ["Se", "4g", 0, 0.3338, 0]], "relaxed_in": "r²SCAN", "starting_structure": "a calculated one from the Alexandria database"}, "values": {"mean_charges_e": {"Sc": 1.56, "As": -2.07, "Te": -1.36, "Se": -1.61}, "mean_basin_volumes_Å3": {"Sc": 12.0, "As": 31.0, "Te": 37.2, "Se": 30.1}}, "ground_state": {"method": "r²SCAN", "program": "our DFT code", "energy_above_hull_meV_per_atom": 42, "magnetic_order": "none"}, "run_times": {"this_property": ["Our DFT code, r²SCAN single point with Bader charges (12 atoms, 7×7×7 k-mesh): 19 s on 16 vCPUs (Intel Xeon)."]}}